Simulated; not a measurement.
{"film": "amorphous In–Ga–Zn oxide (In:Ga:Zn = 5:1:3)", "defect": "one added H", "method": "Plane-wave PAW DFT in VASP 6.6.1, with the potentials In_d, Ga_d_GW, Zn, O and H, at 450 eV, in a periodic amorphous cell of about 72 metal atoms, made self-consistent at the one k-point (¼, ¼, ¼). Each run begins with a rough one in PBEsol, which in a charged cell gives a BRMIX warning, as it starts from neutral atoms. Every run is a single point at a structure that r²SCAN relaxed in our DFT code, in a cell that a learned potential had quenched. A defect's structure is a minimum from a search about one site. It needn't be the lowest there, nor its charge the stable one. The cell has one defect for about 100 O, and a uniform background cancels any charge. Its O are matched to the perfect film's by the least movement, which also names any vacant site, and a distance from the defect is from the nearest of that site and its H. r²SCAN and LAK are meta-GGAs, and HSE06 is a screened hybrid. A quadrupole coupling, as NMR sees it, is C_Q = eQV_zz/h, where V_zz is the largest principal value in size of the electric field gradient at the nucleus, with the atoms at rest and no spin. η is that tensor's asymmetry, from 0 to 1, and near 1 the sign of C_Q means little. Q is 2.85783 for ²H, −25.58 for ¹⁷O, 772 for ¹¹⁵In, 107 for ⁷¹Ga and 122 for ⁶⁷Zn, in mb (Pyykkö, Mol. Phys. 116, 1328, 2018), the last good to 8%. The cores are frozen, so their polarisation is left out. The atoms described are any H, any hydroxyl's O, the nearest metal to any H on metal and, where electrons are trapped, the nearby metal or pair of metals whose spheres gain most s electrons in r²SCAN. Beside an H, those must also match the metals that hold the electrons in our DFT code. If that leaves no O or no metal, the most changed one is added, which is that within 4 Å whose 1s level the defect moves most, up or down. In, Ga and Zn count as bonded to O within 2.65, 2.35 and 2.5 Å, and to H within 2.45, 2.2 and 2.25, and H to O within 1.3.", "film's_making": "The film is modelled by 6 cubic, periodic and stoichiometric cells of 168 atoms, with no surface and no hydrogen of their own. A learned potential cooled each from a melt, at 10 K/ps from 1,900 to 700 K, at no pressure. 2 more of this film's cells were dropped for beginning to crystallise. r²SCAN relaxed the cells to zero pressure, though a cube keeps a shear stress of about 1 GPa, and aged them: it put a vacancy (neutral, and +2) or a proton at each O, or a hydride beside each metal atom, relaxed, undid that and relaxed again, and kept any form that was over 0.04 eV lower with no O–O or metal–metal bond. A wider search can still find lower ones. A sputtered or ALD film isn't made so, and its structure may differ.", "known_errors": "Against PySCF's r²SCAN with all electrons in 11 small molecules, the gradients at In, Ga and Zn were on average 10 to 12% too small with the usual potentials, and 2 to 4% with semicore ones, which free the next s and p shells. With either they were about 4% too small at O, and 3% too large at H. In four cells of amorphous InGaZnO₄, semicore potentials raised In's by 10%, Ga's by 9% and Zn's by 4%. No value here is corrected for that. In five defects' cells with the usual potentials, a cutoff of 600 eV or four k-points moved an element's in r²SCAN by under 1% on average. No larger cell was tried, and no second code has repeated a film.", "lab_check": "Against seven measured couplings of Zn, Ga and O in crystalline oxides and hydroxides, r²SCAN's median miss was 20%, which misses our bar of 15%, LAK's 20% and HSE06's 18%. r²SCAN's were 20 to 26% too small at three Ga, 43% at the one Zn, and up to 17% too large at three O. With semicore potentials, which we tried afterwards, its median miss was 18%. We found none at In or H, or in a film.", "series": "Quadrupole couplings: added H atoms in amorphous In–Ga–Zn oxide (In:Ga:Zn = 5:1:3)", "cell": {"name": "cell 5, site 83", "atoms_with_no_defect": "In40 Ga8 Zn24 O96", "side_Å": 12.97, "film's_density_g/cm³": 6.31}, "charge": "+1", "hydrogen_is": "a hydroxyl", "atoms_within_4_Å_of_the_defect_or_described_below,_by_their_numbers_in_this_cell,_xyz_in_Å": "H 168: 0.00 0.00 0.00; O 122: -0.35 0.49 -0.80; O 83: 0.50 -0.72 1.44; Ga 47: -0.90 -1.85 1.20; Zn 69: 0.78 -1.35 -1.80; O 99: 2.22 -0.36 -0.93; In 30: 1.52 1.56 -1.10; In 17: -2.23 1.13 0.15; Zn 48: 0.38 0.93 2.38; O 137: -0.58 -2.50 -0.52; O 161: -2.38 -0.77 1.23; O 151: -1.02 2.14 1.63; In 10: 2.60 -0.91 1.09; O 127: 2.25 1.24 1.77; Zn 53: -1.96 -0.53 -2.88; O 74: -3.20 0.25 -1.49; O 158: 1.66 3.29 0.06; O 132: -0.34 -1.41 -3.42; O 139: -1.95 3.10 -0.91; Zn 65: -0.21 3.69 0.87; Zn 63: 1.03 -3.70 -0.29; O 113: 0.84 2.81 -2.54", "about_this_form": ["A wider search in r²SCAN has since found a lower form at this site and charge."], "nuclei": [{"nucleus": "²H of atom 168", "is": "a hydroxyl's H", "neighbours_(and_how_many_O_each_metal_has)": "nearest O at 0.998 and 1.68 Å; its O has In at 2.18 Å (5 O), In at 2.20 Å (6 O), Zn at 2.38 Å (5 O)", "C_Q_MHz": {"r²SCAN": 0.192, "LAK": 0.189, "HSE06": 0.193}, "η": {"r²SCAN": 0.07, "LAK": 0.07, "HSE06": 0.07}}, {"nucleus": "¹⁷O of atom 122", "is": "a hydroxyl's O", "neighbours_(and_how_many_O_each_metal_has)": "In at 2.18 Å (5 O), In at 2.20 Å (6 O), Zn at 2.38 Å (5 O); H at 0.998 Å", "from_the_defect_Å": 1.0, "in_the_perfect_film": "Zn at 2.11 Å (5 O), In at 2.11 Å (5 O), Zn at 2.12 Å (5 O), In at 2.21 Å (6 O)", "moved_from_there_Å": 0.53, "in_the_perfect_film_in_r²SCAN": {"C_Q_MHz": 3.96, "η": 0.25}, "C_Q_MHz": {"r²SCAN": -4.02, "LAK": -4.5, "HSE06": -3.96}, "η": {"r²SCAN": 0.66, "LAK": 0.53, "HSE06": 0.73}}, {"nucleus": "⁶⁷Zn of atom 53", "is": "the most changed metal within 4 Å", "neighbours": "O at 1.93, 1.96, 2.02 and 2.07 Å; nearest metal Zn at 3.00 Å", "from_the_defect_Å": 3.52, "in_the_perfect_film": "O at 1.99, 2.01, 2.08, 2.11 and 2.20 Å; nearest metal Zn at 2.86 Å", "moved_from_there_Å": 0.24, "in_the_perfect_film_in_r²SCAN": {"C_Q_MHz": -17.5, "η": 0.97}, "C_Q_MHz": {"r²SCAN": -25.7, "LAK": -26.1, "HSE06": -26.9}, "η": {"r²SCAN": 0.9, "LAK": 0.91, "HSE06": 0.86}}], "other_atoms_within_4_Å": {"columns": "the atom (and its neighbours), its distance from the defect in Å, C_Q in MHz in the perfect film in r²SCAN, the same here in r²SCAN, LAK and HSE06, and η here in r²SCAN", "rows": ["O 83 (InGaZn) 1.68 4.48 3.18 2.89 3.37 0.59", "Ga 47 (4 O) 2.38 7.9 -8.0 -7.9 -8.4 0.57", "Zn 69 (5 O) 2.38 16.2 -20.8 -21.2 -21.8 0.99", "O 99 (In2Zn2) 2.43 4.35 5.22 5.03 5.33 0.09", "In 30 (5 O) 2.44 331 -334 -332 -354 0.31", "In 17 (6 O) 2.50 -134 135 133 140 0.55", "Zn 48 (4 O) 2.59 -18.6 -18.6 -18.9 -19.4 0.11", "O 137 (GaZn3) 2.62 -2.82 2.80 2.69 2.88 0.90", "O 161 (In2Ga) 2.79 5.37 5.36 4.92 5.66 0.13", "O 151 (In2Zn2) 2.87 -1.22 -0.91 -0.84 -0.99 0.35", "In 10 (6 O) 2.97 -135 -157 -155 -164 0.43", "O 127 (InGaZn2) 3.12 2.18 2.24 2.16 2.33 0.55", "O 74 (In2Zn2) 3.54 2.39 1.97 1.87 -2.07 0.88", "O 158 (In2GaZn) 3.68 2.28 2.25 2.14 2.38 0.42", "O 132 (InZn3) 3.72 2.76 2.35 2.18 2.47 0.16", "O 139 (In3) 3.78 4.77 4.50 4.16 4.79 0.86", "Zn 65 (4 O) 3.80 -33.2 -37.2 -37.6 -38.7 0.39", "Zn 63 (4 O) 3.86 -22.3 -21.3 -21.5 -22.3 0.92", "O 113 (In2Zn, was In3Zn) 3.88 -2.05 3.91 3.55 4.16 0.59"]}, "run_times": ["r²SCAN ground state, with core levels and field gradients, in VASP, 2 runs (168 to 169 atoms): 848 to 865 s each on 16 vCPUs (AMD EPYC, Intel Xeon).", "LAK ground state, with core levels and field gradients, in VASP (169 atoms): 864 s on 16 vCPUs (Intel Xeon).", "HSE06 ground state, with core levels and field gradients, in VASP (169 atoms): 2,570 s on 16 vCPUs (AMD EPYC)."]}